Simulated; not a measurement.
{"formula": "Ce2Mo2C3", "space_group": "C2/m", "property": "surface energy and work function", "of": {"face": "(0 0 1)", "terminations": ["C, with Ce at 1.02 Å beneath it as cut", "Ce, with C at 0.34 Å beneath it as cut"]}, "method": {"name": "r²SCAN on a slab", "program": "dft", "known_error": "In our r²SCAN tests, work functions were 0.2 eV too low on average and up to 0.7 (37 faces of 16 crystals), and five elements' mean surface energies within 21% of measurement; compounds' are untested."}, "notes": ["The slab has no spin, so any moment that Ce would take up at the face is left out.", "The surface stress is rough: in our test on one face of a metal, it went from 0.8 to 1.9 N/m with the mesh and the thickness.", "The cut breaks 19.6 Ce–C (2.46 to 2.62 Å), 19.6 Ce–Mo (3.25 Å), 9.8 Ce–Ce (3.70 Å) and 4.9 Mo–C (2.04 Å) bonds per nm², for the two new faces together.", "The slab's two sides differ, so its energy and stress are their means, and any pair of numbers is in the order of the terminations.", "The slab is bare and stoichiometric. A learned potential (PET-OMat) chose its cut and starting positions, from which r²SCAN relaxed it, with its middle held. A reconstruction may have been missed, and no other thickness was tried.", "The remaining notes are on the crystal's structure and ground state.", "r²SCAN leaves the 4f electron of trivalent Ce at the Fermi level, which can make an insulator a metal. A partly filled 4f shell has several states in r²SCAN, and a calculation can end in one that is up to 0.1 eV per atom above the lowest."], "caution": "Some of these results are doubtful; see the notes after them.", "values": {"mean_surface_energy_J_per_m2": 1.77, "work_function_eV": [2.21, 2.85], "mean_tensile_surface_stress_averaged_over_directions_N_per_m": 3.0, "outer_atoms_move_out_from_slab_middle_A": [{"C": -2.23}, {"Ce": -0.15}]}, "structure": {"cell": {"a": 12.16, "b": 3.352, "c": 5.765, "beta": 115.28}, "sites": [["Ce", "4i", 0.3964, 0, 0.196], ["Mo", "4i", 0.1592, 0, 0.3244], ["C", "2a", 0, 0, 0], ["C", "4i", 0.2524, 0, 0.7387]], "relaxed_in": "r²SCAN", "starting_structure": "a calculated one from the Materials Project", "slab": {"atoms": 21, "thickness_A": 15.6, "surface_cell": {"a": 3.35, "b": 6.31, "gamma": 74.6}}}, "ground_state": {"method": "r²SCAN", "program": "dft", "energy_above_hull_meV_per_atom": 0, "magnetic_order": "none"}, "notes_on_the_results": {"notes": ["Relaxing moves C atoms by up to 2.6 Å, so the values are of a face that has rearranged, and may no longer end as it was cut.", "The remaining notes are on the crystal's structure and ground state.", "Learned potentials relaxed some other structures of this formula and put them higher, and DFT didn't calculate them, so one may still be lower."]}, "run_times": {"this_property": ["The learned potential PET-OMat, first guess at the structure, which DFT may not use (7 atoms): 7 s on 4 vCPUs (Intel Xeon).", "The learned potential PET-OMat, screening and relaxations of candidate slabs, 3 runs (at most 112 atoms): from 36 s (1 face) to 3.3 min (14 faces) on 16 vCPUs (AMD EPYC), summing to 4.8 min.", "r²SCAN relaxation in a fixed cell, 4 runs (cell with vacuum): from 26 s (21 atoms, 77 k-points, 6 steps) to 2.5 min (21 atoms, 66 k-points, 7 steps) on 16 vCPUs, summing to 7.5 min.", "r²SCAN single point, 8 runs: from 27 s (7 atoms, 2,040 k-points) to 2.0 min (42 atoms, 85 k-points, cell with vacuum) on 16 vCPUs (Intel Xeon), summing to 8.1 min.", "Together these used 5.4 vCPU-hours.", "These runs were for 4 cuts of its faces together."]}}